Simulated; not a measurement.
{"formula": "La5Fe2Cu", "space_group": "I4/mcm", "property": "magnetic ground state among collinear orders", "method": {"name": "r²SCAN", "program": "dft", "known_error": "On metals of V to Ni other than oxides and halides in our tests, it told rightly whether a magnet has a net moment or is an antiferromagnet in 82 of 96, made strong magnets' net moments 14% too large on average, and gave moments to 13 of 22 that have no magnetic order. Its competing phases and elements may have used any of our builds. Put on one zero, their energies agreed within 0.13 meV per atom in nine of ten, but about one magnetic run in fifty ended in another state."}, "notes": ["The moments are spins alone, and a site's is that within a sphere whose radius is about 0.4 of its atom's shortest bond.", "A label such as La2 counts that element's sites, in the structure's order.", "r²SCAN puts the magnetic metals Cr, Fe and Co too low in energy beside many of their compounds, so one that has been made can seem unstable, most of all where that element is among its competing phases.", "Plain r²SCAN's moments in the antiferromagnetic metals that we tested were about right where the measured ones are large, but 1 to 2 μB too high where those are about 2 μB or less. Plain r²SCAN also gives moments, small or large, to many metals that have no magnetic order."], "caution": "Some of these results are doubtful; see the notes after them.", "values": {"magnetic_order": "antiferromagnetic", "kind_of_order_is_decided_in_this_method": true, "net_moment_μB_per_formula_unit": 0.0, "site_moments_μB": {"La2": [0.05, -0.05], "Fe": [2.56, -2.56]}, "list_of_orders": [{"order": "the ground state's order (spins opposed in none of the Fe–Fe pairs at 2.24 Å, all at 4.34 Å and all at 8.03 Å)", "energy_meV_per_magnetic_atom": -100}, {"order": "spins opposed in none of the Fe–Fe pairs at 2.24 Å, all at 4.34 Å and none at 8.03 Å", "energy_meV_per_magnetic_atom": -55}, {"order": "spins opposed in none of the Fe–Fe pairs at 2.24 Å, half at 4.34 Å and none at 8.03 Å", "energy_meV_per_magnetic_atom": -16.0}, {"order": "spins opposed in none of the Fe–Fe pairs at 2.24 Å, half at 4.34 Å and all at 8.03 Å", "energy_meV_per_magnetic_atom": -8.5}, {"order": "parallel spins", "energy_meV_per_magnetic_atom": 0}, {"order": "spins opposed in all of the Fe–Fe pairs at 2.24 Å, half at 4.34 Å and half at 8.03 Å", "energy_meV_per_magnetic_atom": 184}]}, "structure": {"cell": {"a": 7.485, "c": 15.689}, "sites": [["La", "4c", 0, 0, 0], ["La", "16l", 0.1769, 0.6769, 0.1446], ["Fe", "8h", 0.3924, 0.8924, 0], ["Cu", "4a", 0, 0, 0.25]], "relaxed_in": "r²SCAN", "starting_structure": "a guess, made by putting other elements into a known structure and scaling its cell"}, "ground_state": {"method": "r²SCAN", "program": "dft", "energy_above_hull_meV_per_atom": 142}, "notes_on_the_results": {"notes": ["By their coarse meshes of k-points, the list's energies can be several meV off.", "Spins are parallel out to 2.28 Å, and opposed in all of the Fe–Fe pairs at 4.31 Å and in none at 6.09 Å. The spins form alternating (111) layers, 1.3 Å apart.", "This is the lowest state found from 15 collinear starts. The list's distances and energies, per Fe, are from rougher runs with fewer k-points, on the structure relaxed from parallel spins. With the two compared states relaxed and with the full k-points, this state lies 110 meV per Fe below parallel spins. The list leaves out further states, from +16.3 up."]}}